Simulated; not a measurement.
{"formula": "Sc2Nb3Ge4", "space_group": "P2_1/c", "property": "electric field gradients and quadrupole couplings", "method": {"name": "r²SCAN", "program": "dft", "known_error": "In our tests on 74 crystals, 83 quadrupole couplings of various elements lay typically 10% from the measured ones, and within 25% four times in five, though small ones can be far off."}, "notes": ["The gradients are for atoms at rest. Vzz is the tensor's principal value of largest size. A coupling is the size of eQVzz/h, for the isotope's tabulated quadrupole moment Q (Stone, IAEA, INDC(NDS)-0833, 2021). A site's number counts its element's sites in the structure's order."], "caution": "Some of these results are doubtful; see the notes after them.", "values": {"sites": {"Sc": {"Vzz_1e21_V_per_m2": 1.16, "asymmetry": 0.79, "isotope": "45Sc", "quadrupole_coupling_size_MHz": 6.17, "highest_NQR_line_MHz": 1.24}, "Nb1": {"Vzz_1e21_V_per_m2": 4.98, "asymmetry": 0.36, "Vzz_axis": "at 80° to its shortest bond (to Ge)", "isotope": "93Nb", "quadrupole_coupling_size_MHz": 38.5, "highest_NQR_line_MHz": 6.35}, "Nb2": {"Vzz_1e21_V_per_m2": 3.1, "asymmetry": 0.56, "Vzz_axis": "at 47° to its shortest bond (to Ge)", "isotope": "93Nb", "quadrupole_coupling_size_MHz": 24.0, "highest_NQR_line_MHz": 3.89}, "Ge1": {"Vzz_1e21_V_per_m2": 9.27, "asymmetry": 0.49, "isotope": "73Ge", "quadrupole_coupling_size_MHz": 44.0, "highest_NQR_line_MHz": 7.18}, "Ge2": {"Vzz_1e21_V_per_m2": -8.93, "asymmetry": 0.86, "isotope": "73Ge", "quadrupole_coupling_size_MHz": 42.3, "highest_NQR_line_MHz": 6.61}}}, "structure": {"cell": {"a": 7.014, "b": 7.02, "c": 6.842, "beta": 109.53}, "sites": [["Sc", "4e", 0.3137, 0.1725, 0.4426], ["Nb", "2a", 0, 0, 0], ["Nb", "4e", 0.2464, 0.6792, 0.2553], ["Ge", "4e", 0.0179, 0.1317, 0.635], ["Ge", "4e", 0.4195, 0.5303, 0.6496]], "relaxed_in": "r²SCAN", "starting_structure": "a calculated one from the Alexandria database"}, "ground_state": {"method": "r²SCAN", "program": "dft", "energy_above_hull_meV_per_atom": 8, "magnetic_order": "none"}, "notes_on_the_results": {"notes": ["By Löwdin's projections, Nb1's d orbitals hold 4.40 electrons, and dxy + dx²−y² − (dxz + dyz)/2 − dz² is +0.02, with z along the axis of Vzz; Nb2's d orbitals hold 4.44 electrons, and dxy + dx²−y² − (dxz + dyz)/2 − dz² is 0.00, with z along the axis of Vzz. These counts move charge from anions to cations, so they compare only between sites with like neighbours, and to about 0.03 electron. A positive imbalance makes Vzz more positive, but uneven p orbitals, which aren't counted, often outweigh it.", "At Sc, Ge1 and Ge2, a coarser mesh of k-points may change the gradient by up to a quarter, or by 0.04 × 10²¹ V/m² where it is small.", "Where the asymmetry is near 1, Vzz's sign and axis say little.", "The remaining notes are on the crystal's structure and ground state.", "The crystal lies 8 meV per atom above another structure of this formula, one from the Materials Project in space group Pnma."]}, "run_times": {"this_property": ["r²SCAN single point with electric field gradients, 2 runs (18 atoms): 28 s (576 k-points) and 28 s (280 k-points) on 16 vCPUs.", "r²SCAN single point (18 atoms, 280 k-points): 47 s on 16 vCPUs (Intel Xeon).", "Together these used 27 vCPU-minutes."]}}